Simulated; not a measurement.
{"formula": "KIn2UCl8", "space_group": "P2/m", "property": "refractive index and optical absorption", "method": {"name": "r²SCAN+rVV10 by independent particles, moved to HSE06's gap, without excitons, local fields, phonons or spin–orbit coupling", "program": "dft", "known_error": "We have no test on magnets, and in our tests on 54 other crystals with direct gaps over 1.2 eV, it missed the refractive index measured below the gap by 3% on average."}, "notes": ["Spin–orbit coupling, which is left out, splits a partly filled f shell, and may change the gap and this spectrum markedly.", "The onsets share the error of HSE06's gap. We have no test on such magnets, and in our tests on four magnetic dioxides of actinides HSE06 missed the measured gap by 0.3 eV on average.", "Coordinates of k are in the reciprocal axes of the conventional cell.", "The remaining notes are on the crystal's structure and ground state.", "A partly filled 5f shell has several states in r²SCAN, and a calculation can end in one that is up to 0.1 eV per atom above the lowest, with another gap and another ranking of the magnetic orders. In our tests against measurement, r²SCAN bound uranium's fluorides and chlorides too strongly, by 0.06 to 0.24 eV per atom, and most at its highest valences.", "The ground state's moments on uranium are the spins alone, without the orbital moments that spin–orbit coupling brings. The real moments on uranium, and their order, may be quite different, or they may vanish.", "r²SCAN puts the filled 5f levels of uranium too high and the empty ones too low, so the real gap may be much wider than r²SCAN's, as it was by 1.5 to 2 eV in our tests of three dioxides.", "r²SCAN+rVV10 can choose the wrong magnetic order, or give one to a crystal that really has none."], "caution": "Some of these results are doubtful; see the notes after them.", "structure": {"cell": {"a": 5.878, "b": 9.105, "c": 7.47, "beta": 105.89}, "sites": [["K", "1a", 0, 0, 0], ["In", "2l", 0.5, 0.229, 0.5], ["U", "1b", 0, 0.5, 0], ["Cl", "2m", 0.5127, 0, 0.2563], ["Cl", "2n", 0.4208, 0.5, 0.1963], ["Cl", "4o", 0.0569, 0.2967, 0.7779]], "relaxed_in": "r²SCAN+rVV10", "starting_structure": "a calculated one from the Alexandria database"}, "values": {"refractive_index_at_long_wavelengths": 2.15, "electronic_permittivity": 4.61, "refractive_index_at_589_nm": 1.88, "refractive_index_at_589_nm_by_polarisation": {"perpendicular to the ab plane": 1.67, "along b": 1.97, "along a": 2.0}, "birefringence_at_long_wavelengths": 0.429, "birefringence_at_589_nm": 0.334, "abbe_number": null, "onset_of_direct_absorption_at_1_per_μm_eV": 1.15, "onset_above_band_gap_eV": 0.01, "onset_of_direct_absorption_at_10_per_μm_eV": 1.31, "direct_absorption_at_589_nm_per_μm": 7.9, "efficiency_of_an_ideal_solar_cell_0.5_μm_thick_by_direct_absorption_percent": 31.7}, "ground_state": {"method": "r²SCAN+rVV10", "program": "dft", "energy_above_hull_meV_per_atom": 151, "magnetic_order": "ferromagnetic", "kind_of_order_is_decided_in_this_method": false}, "notes_on_the_results": {"notes": ["Every transition is moved up by 0.58 eV, which makes the least direct gap 1.15 eV, as in HSE06. That is also its band gap, to within 0.02 eV.", "The transition across r²SCAN+rVV10's least direct gap, at the zone-boundary point k = (0.5, 0, −0.5), is forbidden or nearly so: its Kane energy 2|p|²/m is under 0.01 eV. No transition at that point up to 3.0 eV higher has a mean Kane energy of 1 eV.", "Some polarisation reaches 1 per μm at 1.15 eV, and at 1.30 eV all of them do, a spread of 0.15 eV. The first polarisation lies at 40° from a and the last at 30° from a, 70° apart.", "Up to 8 eV, the mean ε₂, smoothed by 0.1 eV, has 5 peaks, of which the lowest in energy and the most prominent are 3.1 at 1.4 eV, 2.8 at 4.7 eV, 3.2 at 5.7 eV and 3.6 at 7.6 eV.", "Light of 589 nm lies above the direct gap, so the index there is the real part of a complex one, which we haven't tested and which can change fast with the wavelength. The mean index rises by 0.1376 from 656 to 486 nm, for an Abbe number of 6.4, which doesn't count, since the crystal absorbs at or near those wavelengths.", "Sunlight (AM1.5G) offers 42.8 mA/cm² above the band gap of 1.14 eV, of which a film 500 nm thick on a mirror, with no reflection at its front, absorbs 40.6. With only the radiative loss of a perfect absorber with that gap, a film's efficiency would be 31.7%. That is as uncertain as the absorption near the edge.", "The shift exceeds the gap that it corrects, so the strength of the absorption near the edge is uncertain. Where that absorption is strong, the index is uncertain too, even at long wavelengths. In a magnet one shift for all transitions is crude, and those within an ion's own shell, which colour many such crystals, are missing. With uranium, spin–orbit coupling could lower the edge by anything from almost nothing to about 1.2 eV, and no value from this spectrum is corrected for that. If p, d or f levels of uranium form a band edge, spin–orbit coupling mixes them, which can brighten a weak or forbidden transition, though not one that parity forbids, and can shrink the spread between polarisations. r²SCAN+rVV10 misplaces the f levels of uranium, so the transitions from or to them are unreliable.", "The remaining notes are on the crystal's structure and ground state.", "The crystal's relaxation moved far from the starting structure.", "The crystal's strongest bonds, judged by their lengths, formed layers before its relaxation, and now form a three-dimensional network.", "The magnetic order is undecided, since the lowest states are too close to rank with confidence."]}, "run_times": {"this_property": ["HSE06 single point with band energies, 2 runs (12 atoms, 24 k-points, bands at 6 k-points, spin-polarised): 6.8 to 13 min each on 16 vCPUs.", "PBEsol+U single point, 3 runs (12 atoms, 6 k-points, spin-polarised): 15 to 64 s each on 4 vCPUs (Intel Xeon), summing to 1.8 min.", "PBEsol+U search for the lowest filling of the orbitals (12 atoms, 6 k-points, spin-polarised, light settings): 3.5 min on 4 vCPUs (Intel Xeon).", "r²SCAN+rVV10 single point with independent-particle optics, 2 runs (12 atoms, 96 k-points, spin-polarised): 79 s (1 k-point for the optics, 32 empty bands) and 9.4 min (79 empty bands, k·p interpolation between the k-points) on 16 vCPUs (Intel Xeon).", "Together these used 8.5 vCPU-hours."]}}